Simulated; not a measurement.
{"formula": "Ba2MgHfSe5", "space_group": "Cmc2_1", "property": "surface energy and band edges", "of": {"face": "(1 3 1)", "terminations": ["half a plane of Se, with Se at 0.73 Å beneath it as cut", "half a plane of Se, with Se at 0.24 Å beneath it as cut"]}, "method": {"name": "r²SCAN+rVV10 on a slab", "program": "dft"}, "notes": ["The cut leaves half of one plane on each side, and a face that ends in a whole plane can have very different values.", "The slab's two sides differ, so its energy and stress are their means, and any pair of numbers is in the order of the terminations.", "The slab is bare and stoichiometric. A learned potential (PET-OMat) chose its cut.", "The values leave out spin–orbit coupling.", "The remaining notes are on the crystal's structure and ground state.", "The gap in r²SCAN+rVV10 is typically 20 to 30% too narrow, by our tests.", "With spin–orbit coupling a gap in r²SCAN+rVV10 is usually too narrow, so it needn't be nearer the real one than the gap without."], "caution": "Some of these results are doubtful; see the notes after them.", "values": {"mean_surface_energy_J_per_m2": null, "ionisation_energy_eV": null, "electron_affinity_eV": null}, "structure": {"cell": {"a": 4.162, "b": 18.431, "c": 13.273}, "sites": [["Ba", "4a", 0, 0.1082, 0], ["Ba", "4a", 0, 0.1298, 0.3763], ["Mg", "4a", 0, 0.443, 0.2364], ["Hf", "4a", 0, 0.2113, 0.6659], ["Se", "4a", 0, 0.0653, 0.629], ["Se", "4a", 0, 0.2828, 0.0333], ["Se", "4a", 0, 0.3051, 0.3032], ["Se", "4a", 0, 0.3513, 0.6833], ["Se", "4a", 0, 0.4979, 0.9041]], "relaxed_in": "r²SCAN+rVV10", "starting_structure": "a calculated one from the Alexandria database", "slab": {"atoms": 108, "thickness_A": 20.0, "surface_cell": {"a": 11.13, "b": 13.91, "gamma": 80.3}}}, "ground_state": {"method": "r²SCAN+rVV10", "program": "dft", "energy_above_hull_meV_per_atom": 45, "magnetic_order": "none"}, "notes_on_the_results": {"notes": ["As cut, the slab has an electric field inside, from a polar cut or from charge that passes between its sides, and it wasn't relaxed. Another termination of this face needn't have one. Such a field tilts a slab's levels, and makes its energy depend on its thickness. So its figures are unreliable, and none is given as a value.", "The cut breaks 9.8 Ba–Se (3.16 to 3.70 Å), 3.9 Hf–Se (2.73 to 2.78 Å) and 2.0 Mg–Se (2.53 to 2.69 Å) bonds per nm², for the two new faces together.", "The remaining notes are on the crystal's structure and ground state.", "The ground state's band edges weren't searched for again with spin–orbit coupling, so its gap with that may be too wide."], "on_the_method": {"known_error": "None applies, since it gives no value."}}, "run_times": {"this_property": ["The learned potential PET-OMat, first guess at the structure, which DFT may not use (18 atoms): 9 s on 4 vCPUs (Intel Xeon).", "The learned potential PET-OMat, screening and relaxations of candidate slabs, 4 runs (at most 128 atoms): from 55 s (1 face) to 4.6 min (14 faces) on 16 vCPUs (Intel Xeon), summing to 7.9 min.", "r²SCAN+rVV10 single point, 25 runs: from 19 s (36 atoms, 10 k-points, cell with vacuum) to 13 min (108 atoms, 20 k-points, cell with vacuum) on 16 vCPUs, summing to 85 min.", "r²SCAN+rVV10 single point, 2 runs (18 atoms): 26 s (30 k-points) and 41 s (32 k-points) on 4 vCPUs.", "r²SCAN+rVV10 relaxation in a fixed cell, 9 runs (cell with vacuum): from 41 s (36 atoms, 8 k-points, 7 steps) to 13 min (144 atoms, 4 k-points, 9 steps) on 16 vCPUs, summing to 38 min.", "r²SCAN+rVV10 single point with band energies, 4 runs (cell with vacuum): from 2.8 min (54 atoms, 21 k-points, bands at 21 k-points) to 22 min (144 atoms, 6 k-points, bands at 9 k-points) on 16 vCPUs (Intel Xeon), summing to 42 min.", "r²SCAN+rVV10 single point with band energies, 2 runs (18 atoms, bands at 1 k-point): 23 s (20 k-points) and 36 s (40 k-points) on 4 vCPUs (Intel Xeon).", "HSE06 single point (18 atoms, 40 k-points): 58 s on 32 vCPUs (Intel Xeon).", "HSE06 single point, 2 runs (cell with vacuum): 5.6 min (36 atoms, 10 k-points) and 7.7 min (90 atoms, 2 k-points) on 16 vCPUs (Intel Xeon).", "Together these used 50 vCPU-hours.", "These runs were for 8 cuts of its faces together."]}}